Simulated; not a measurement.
{"formula": "AgMgRuF6", "space_group": "P-31c", "property": "band gap", "method": {"name": "HSE06, without phonons or spin–orbit coupling", "program": "dft", "known_error": "In our one test on a magnet of a 4d or 5d metal HSE06's gap was about 2 eV wider than the measured one, and in 44 magnetic insulators of 3d metals it missed by 0.7 eV on average."}, "notes": ["Excitations within a partly filled d shell can absorb light far below this gap.", "An atomic sphere holds only a third to three quarters of a 4d or 5d ion's spin.", "The remaining notes are on the crystal's structure and ground state.", "r²SCAN can choose the wrong magnetic order, or give one to a crystal that really has none."], "caution": "The crystal's structure or ground state is in some doubt; see the notes after the results.", "values": {"band_gap_eV": 2.65, "gap_type": "direct", "valence_top_at": "Γ", "conduction_bottom_at": "Γ", "least_direct_gap_eV": 2.65, "sizes_of_the_largest_moments_within_atomic_spheres_μB": {"Ru": 0.67}}, "structure": {"cell": {"a": 5.303, "c": 10.367}, "sites": [["Ag", "2b", 0, 0, 0], ["Mg", "2c", "1/3", "2/3", 0.25], ["Ru", "2d", "2/3", "1/3", 0.25], ["F", "12i", 0.0013, 0.3579, 0.1488]], "relaxed_in": "r²SCAN", "starting_structure": "a calculated one from the Alexandria database"}, "ground_state": {"method": "r²SCAN", "program": "dft", "energy_above_hull_meV_per_atom": 64, "band_gap_eV": 0.78, "magnetic_order": "ferromagnetic", "kind_of_order_is_decided_in_this_method": false}, "notes_on_the_results": {"notes": ["Both edges belong to the minority spin.", "The remaining notes are on the crystal's structure and ground state.", "The magnetic order is undecided, since the lowest states are too close to rank with confidence.", "The gap depends on the order: in r²SCAN and on the same k-points, another state, with opposed spins and no net moment, has a gap that is 0.07 eV wider.", "The ground state leaves out spin–orbit coupling, which is strong on Ru, and can change or remove the moments, and with them the order and any gap."]}, "run_times": {"this_property": ["HSE06 single point (18 atoms, 32 k-points, spin-polarised): 32 s on 16 vCPUs (AMD EPYC)."]}}